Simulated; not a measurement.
{"formula": "BaNd2Mn2O7", "space_group": "I4/mmm", "property": "vacancy", "of": {"defect": "Ba vacancy", "charge": 0}, "method": {"name": "r²SCAN+U (U = 1.7 eV on Mn) supercell, relaxed in a fixed cell", "program": "our DFT code", "known_error": ""}, "notes": ["It is in a ferromagnetic supercell of 108 atoms that repeats every 11.7 Å.", "No start put an electron or a hole on a chosen atom, so a lower state in which one is trapped may have been missed.", "The 4f electrons of Nd are held in the core, so their moments are left out, and their number can't change beside a vacancy.", "In the compound the chemical potential of Ba is at most its element's, and wherever it is lower, the vacancy costs less by as much.", "The remaining notes are on the crystal's structure and ground state.", "Nd is calculated as trivalent, with its 4f electrons held in the core, so their moment and levels are left out. Its PAW file is pslibrary's, regenerated with an added f projector that was set by agreement with VASP.", "r²SCAN+U can choose the wrong magnetic order, or give one to a crystal that really has none."], "caution": "Some of these results are doubtful; see the notes after them.", "values": {"formation_energy_with_its_atom_put_in_its_element_eV": 5.72, "the_same_with_no_atom_moved_eV": 6.66, "element_as": "bcc Ba (space group Im-3m)", "change_of_net_moment_without_4f_moments_muB": -2.0}, "structure": {"cell": {"a": 3.91, "c": 20.527}, "sites": [["Ba", "2a", 0, 0, 0], ["Nd", "4e", 0, 0, 0.1819], ["Mn", "4e", 0, 0, 0.4005], ["O", "2b", 0, 0, 0.5], ["O", "4e", 0, 0, 0.2942], ["O", "8g", 0, 0.5, 0.1077]], "relaxed_in": "r²SCAN+U (U = 1.7 eV on Mn)", "starting_structure": "a calculated one from the Materials Project"}, "ground_state": {"method": "r²SCAN+U", "program": "our DFT code", "energy_above_hull_meV_per_atom": 6, "magnetic_order_without_4f_moments": "ferromagnetic", "kind_of_order_is_decided_in_this_method": false}, "notes_on_the_results": {"notes": ["The energy with no atom moved is rough, since it adds the gain by relaxing as found on the relaxation's coarser k-points.", "Relaxing moves the nearest atoms: 12 O by 0.07 Å outwards.", "The final run's finer k-points lowered the vacancy's energy by 0.09 eV, which is included. A learned potential (PET-OMat) finds the crystal itself ready to distort, which may be its own error, so DFT started from the undistorted crystal. Other minima weren't looked for, and one may be lower.", "The remaining notes are on the crystal's structure and ground state.", "The magnetic order is undecided, since the lowest states are too close to rank with confidence.", "The Mn ions lie on a symmetry axis and, by a rough count from the net moment, may have their d level partly filled, and no run started from a Jahn–Teller distortion that alternates from ion to ion. So r²SCAN+U could have missed a gap that needs such a distortion, or an order of the orbitals or charges.", "The crystal comes out as a metal with its U, which suits insulators: a U favours moments, and an order of charges or orbitals that would open a gap can be missed."]}, "run_times": {"this_property": ["The learned potential PET-OMat, relaxations of a supercell with a vacancy (107 atoms, 1 defect position): 76 s on 16 vCPUs (AMD EPYC).", "Our DFT code, r²SCAN+U relaxation in a fixed cell, 2 runs (16 k-points, spin-polarised, 5 steps): 90 s (107 atoms) and 90 s (108 atoms) on 16 vCPUs (AMD EPYC).", "Our DFT code, r²SCAN+U single point, 3 runs (spin-polarised): from 17 s (12 atoms, 1,125 k-points) to 3.2 min (107 atoms, 5×5×5 k-mesh) on 16 vCPUs (AMD EPYC), summing to 4.2 min.", "Our DFT code, r²SCAN+U single point (12 atoms, 144 k-points, spin-polarised): 16 s on 4 vCPUs (AMD EPYC).", "Together these used 2.3 vCPU-hours.", "Its runs, timed or not, include those on the perfect crystal, but not any shared ones behind its element's energy."]}}